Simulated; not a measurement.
{"title": "Selective deposition: a molecule's loss from a full layer of SiMe₂(NMe₂)₂ [bis(dimethylamino)dimethylsilane] on hydroxylated monoclinic ZrO₂(-111), with 4.5 bridging OH per nm², by heat", "notation": "A star marks what is bound to the surface. Where an atom or a bond is called the face's, it may be the layer's.", "scope": "Only a few sorts of loss were searched, and “the by-product” is whatever leaves the layer. The molecule's going back as it came isn't among them. A step that takes a proton of the face's was tried only for a molecule with one nearby. No other isomer of what leaves was searched.", "series": [{"series": "Selective deposition: a molecule's loss from a layer of SiMe₂(NMe₂)₂ [bis(dimethylamino)dimethylsilane] on each surface, by heat", "what_changes": "the surface"}, {"series": "Selective deposition: a molecule's loss from a layer of each inhibitor on hydroxylated monoclinic ZrO₂(-111), with 4.5 bridging OH per nm², by heat", "what_changes": "the inhibitor"}], "method": {"slab": "The slab was cut from the bulk crystal, with 3 trilayers, of which the lowest is held. Water was split on it, at places that were sought with the learned potential PET-MAD and ranked in r²SCAN+rVV10. Its back has the same ending, which is held too. It carries a layer of SiC₄H₁₂N from SiMe₂(NMe₂)₂, held by Si–O and N–Zr bonds, in place of some of the face's H (SiMe₂(NMe₂)₂ + H* → SiC₄H₁₂N* + C₂H₇N), with 3 in the cell, or 2.3 per nm². Learned potentials proposed that packing, and it's full by our own criterion. For each sort of loss up to three molecules were tried, from the half that the potential finds better held (or the nearest pairs, for a disulfide), and the easiest is given. A weaker one may go sooner, and the last ones later. For this record DFT relaxed all but the 45 held atoms of the slab's 177 (Zr₃₆Si₃C₁₂H₄₅N₃O₇₈), in a periodic cell of 11.97 by 12.18 Å at 114° (1.33 nm²) that is 30 Å high.", "dft": "Plane-wave PAW DFT, with a cutoff of 540 eV (around which the plane waves fade out), the Γ point alone, Gaussian smearing of 0.01 eV and a dipole correction. Each gas is one molecule in a box, at the same cutoff. Structures were converged on r²SCAN+rVV10's own forces, to 0.03 eV/Å unless a doubt says otherwise, by our optimiser, in which a learned potential only chooses the next point. Each energy is then a single point with a search for lower electronic states, magnetic ones included. The values in HSE06-D3(BJ), optB88-vdW, rev-vdW-DF2 and ωB97M-V are such single points on r²SCAN+rVV10's structures, and not those methods' own minima or saddles.", "search_for_reactions": "The sorts of reaction were chosen by rule, from the molecule's groups and the face's sites. Each was searched with the potential PET-MAD (PET-MAD-S 1.6, learned from r²SCAN without spin), with D3(BJ) added, from many conformers at a few sites of each kind, by climbing from half-made bonds and by driving them. DFT followed the likeliest paths of the likeliest sorts, going by their tops and by how firmly their products are held. A product is its own path's, and a lower one may lie at another site. A saddle has a negative curvature in DFT, and was followed down on both sides. No barrier was searched for between the layer and a path's own start. A lower path, or another reaction altogether, may exist.", "warnings": "The optimiser's points go through the program's interface for dynamics, which can warn of a trajectory's energy whenever the search jumps to an unrelated structure. A real change of electronic state at a given structure shows against its single point, and is then listed as a doubt.", "states": "All of these are r²SCAN+rVV10's, unless a key names another method. An atom's number is its place in the cell, and a bonded neighbour is any atom within about 1.3 times the sum of the covalent radii, which at a saddle can be a mere contact. Energies count from the surface before the step, with any arriving gas far away. An imaginary wavenumber is from DFT's curvature along a direction that the optimiser's model gave, so its size is a lower limit. A slab's gap and edges are those of the whole thin slab at its k-points, surface states and underside included, so they aren't the material's own. Where a molecule has no bound empty level, its LUMO is a state of its box. The dipole is the whole cell's, and is positive where its positive end is on top. Lists of vibrations hold the other atoms still, and so can give a smaller imaginary one. Positions are those of the molecule and the atoms that hold it, with the vacuum along +z."}, "known_errors": ["This method's transition states missed our check against measurements: r²SCAN+rVV10 put 18 of 19, mostly of small molecules on silicon and metals, lower against the gas than experiments do, and was off by 0.38 eV on average (76% of their mean size, or 3.7 decades in a rate at 250 °C), and rev-vdW-DF2 by 0.30 eV (59%). A second check judged r²SCAN+rVV10's mean errors by pass marks that we fixed beforehand. Its measurements are mostly of small molecules, and its desorptions mostly of weakly bound ones, near 200 K. The 55 free-energy barriers to desorption from metals were 22% off, mostly too high, which passes, but is no better than guessing one value for all (rev-vdW-DF2 was 30% off, mostly too low, and misses). Without Au and Ag r²SCAN+rVV10's error is 32%, which would miss. The 31 on bare oxides and graphite were 18% off, which passes (rev-vdW-DF2 was 29% off, and misses). The 20 prefactors of desorption were 1.5 decades off, mostly too high, which only just passes, but is no better than guessing one value for all. The 16 free-energy barriers to a first reaction on metals were 26% off, mostly too low, which misses (rev-vdW-DF2 was 26% off, mostly too low, and misses). The 14 free-energy barriers to a layer's decomposition on metals were 51% off, mostly too high, which misses, and is no better than guessing one value for all (rev-vdW-DF2 was 50% off, and misses). The worst was four times too high, in a perfect layer that left its fragments no free site, and 3 more layers gave no value. The 10 chances that a precursor reacts at a collision were 4.2 decades off, too high in 8, which misses, and is no better than guessing one value for all (rev-vdW-DF2 was 4.0 decades off, too high in 8, and misses). About half of those references are our estimates from the dose that saturates a face, whereas the calculation is for its best site. The 12 chances that H₂ or CH₄ reacts at a collision with a metal were 1.6 decades off, too high in 12, which passes (rev-vdW-DF2 was 1.0 decades off, too high in 10, and passes). The 43 full layers' densities were 27% off, which misses. On metals the outcome was right for 42 of 43 molecules that react on heating, and 18 of 27 that leave whole, which misses. Another 5 of its slowest cases hadn't ended. No rate was checked for a precursor of Mo, Ru or Hf, on a native oxide, or for any precursor on a layer.", "Outside the rates, energies are electronic ones, extrapolated to no smearing, with no zero-point, thermal or entropy terms and no spin–orbit coupling. They hold for this slab and coverage, and the slab's size wasn't varied for this case.", "The layer is one small, perfect patch, and its neighbours' rearranging adds noise to every energy. A molecule beside a gap, a step or an earlier loss may go much sooner. One that has made further bonds to the face or to its neighbours, which this layer leaves out, may go much later.", "These are calculated steps on ideal slabs, and no forecast of whether or where a film grows, even where the methods agree. A rule that we built on such steps called 22 of 50 published cases of selective deposition rightly (44%), where always saying “no selectivity” gets 25."], "reactions": [{"sort": "leaving with a proton of the face's", "equation": "C₄H₁₂NOSi* + H* → C₄H₁₃NOSi", "reacting_bonds": {"where_the_path's_search_began": "with the proton of an OH bonded to two Zr, for the second molecule that was tried", "bonds_to_form": ["H121–O119"], "bonds_to_break": ["O115–H121"], "bonds_free_to_break_or_stay": ["N152–Zr103", "O119–Zr97"]}, "outcome": "One saddle was found on the path.", "doubts": ["Some of these results are doubtful; see the notes after them."], "values": [{"quantity": "energy of the highest saddle, from the surface before it", "eV": {"r²SCAN+rVV10": 0.83, "HSE06-D3(BJ)": 0.82, "optB88-vdW": 0.79, "rev-vdW-DF2": 0.75, "ωB97M-V": 0.88}, "agreement": "The slab's 5 methods with dispersion agree on the sign, and span 0.13 eV, or 16% of r²SCAN+rVV10's value."}, {"quantity": "reaction energy with all the products on the surface, from the surface before it", "eV": {"r²SCAN+rVV10": 0.81, "HSE06-D3(BJ)": 0.78, "optB88-vdW": 0.81, "rev-vdW-DF2": 0.76, "ωB97M-V": 0.87}, "agreement": "The slab's 5 methods with dispersion agree on the sign, and span 0.11 eV, or 14% of r²SCAN+rVV10's value."}, {"quantity": "reaction energy with the by-product in the gas, from the surface before it", "eV": {"r²SCAN+rVV10": 2.8, "HSE06-D3(BJ)": 2.96, "optB88-vdW": 2.79, "rev-vdW-DF2": 2.45, "ωB97M-V": 3.06}, "agreement": "The slab's 5 methods with dispersion agree on the sign, and span 0.61 eV, or 22% of r²SCAN+rVV10's value."}, {"quantity": "desorption energy of the by-product, which includes the surface's relaxation afterwards, with no barrier searched for", "eV": {"r²SCAN+rVV10": 1.99, "HSE06-D3(BJ)": 2.18, "optB88-vdW": 1.98, "rev-vdW-DF2": 1.68, "ωB97M-V": 2.19}, "agreement": "The slab's 5 methods with dispersion agree on the sign, and span 0.51 eV, or 26% of r²SCAN+rVV10's value."}], "states": [{"state": "the path's start", "is": "a minimum", "energy_eV": 0.0, "lengths_Å": {"H121–O119": 2.09, "O115–H121": 0.97, "N152–Zr103": 2.68, "O119–Zr97": 2.08}}, {"state": "the saddle", "is": "a saddle", "energy_eV": 0.83, "lengths_Å": {"H121–O119": 1.01, "O115–H121": 1.71, "N152–Zr103": 2.57, "O119–Zr97": 2.23}, "angles_deg": {"O115–H121–O119": 159, "Zr97–O119–H121": 106}, "imaginary_wavenumber_per_cm": 91, "bonded_neighbours_Å": {"Zr97": "O110 2.04, O89 2.10, O86 2.15, O95 2.16, O77 2.18, O119 2.23, O107 2.24", "Zr103": "O111 2.06, O82 2.09, O86 2.18, O114 2.18, O117 2.20, O107 2.23, N152 2.57", "O115": "Zr105 2.05, Zr92 2.05", "O119": "H121 1.01, Si142 1.71, Zr97 2.23", "H121": "O119 1.01", "N152": "C151 1.48, C153 1.48, Si142 1.83, Zr103 2.57"}, "bader_charges_e": {"Zr97": 2.67, "Zr103": 2.68, "O115": -1.28, "O119": -1.49, "H121": 0.66, "N152": -1.45}, "gap_eV": {"r²SCAN+rVV10": 4.22, "HSE06-D3(BJ)": 5.3}, "dipole_e_Å": 0.33, "other_bonds_since_the_reactants": "O107–Si142 formed"}, {"state": "the path's end", "is": "a minimum", "energy_eV": 0.81, "lengths_Å": {"H121–O119": 1.0, "O115–H121": 1.82, "N152–Zr103": 2.51, "O119–Zr97": 2.2}, "bonded_neighbours_Å": {"Zr97": "O110 2.03, O89 2.10, O95 2.15, O86 2.15, O77 2.18, O119 2.20, O107 2.28", "Zr103": "O111 2.05, O82 2.09, O114 2.17, O86 2.18, O117 2.20, O107 2.27, N152 2.51", "O115": "Zr92 2.04, Zr105 2.04", "O119": "H121 1.00, Si142 1.74, Zr97 2.20", "H121": "O119 1.00", "N152": "C153 1.48, C151 1.48, Si142 1.85, Zr103 2.51"}, "bader_charges_e": {"Zr97": 2.67, "Zr103": 2.67, "O115": -1.27, "O119": -1.46, "H121": 0.65, "N152": -1.44}, "gap_eV": {"r²SCAN+rVV10": 4.13, "HSE06-D3(BJ)": 5.13}, "dipole_e_Å": 0.26, "other_bonds_since_the_reactants": "O107–Si142 formed"}, {"state": "the surface after the step", "is": "a minimum", "bonded_neighbours_Å": {"Zr97": "O110 2.03, O89 2.10, O107 2.10, O77 2.13, O95 2.15, O86 2.16", "Zr103": "O82 2.01, O111 2.05, O86 2.16, O117 2.17, O114 2.19, O107 2.22", "O115": "Zr92 1.98, Zr105 1.99"}, "bader_charges_e": {"Zr97": 2.64, "Zr103": 2.68, "O115": -1.22}, "gap_eV": {"r²SCAN+rVV10": 4.15, "HSE06-D3(BJ)": 5.21}, "band_edges_from_the_vacuum_eV": {"r²SCAN+rVV10": {"highest_filled": -5.96, "lowest_empty": -1.81}, "HSE06-D3(BJ)": {"highest_filled": -6.63, "lowest_empty": -1.42}}, "dipole_e_Å": 0.19}, {"state": "the leaving gas", "is": "a molecule of SiC₄H₁₃NO", "lengths_Å": {"H121–O119": 0.96}, "bonded_neighbours_Å": {"O119": "H121 0.96, Si142 1.65", "H121": "O119 0.96", "N152": "C153 1.45, C151 1.45, Si142 1.72"}, "bader_charges_e": {"O119": -1.43, "H121": 0.58, "N152": -1.53}, "homo_lumo_gap_eV": {"r²SCAN+rVV10": 4.88, "HSE06-D3(BJ)": 5.26}}], "vibrations_at_its_top": {"method": "r²SCAN+rVV10, harmonic, with imaginary wavenumbers written as negative", "moving_atoms": "C4H13NO3Si", "zero_point_energy_less_the_reactants_eV": -0.04, "wavenumbers_per_cm": [3122, 3118, 3115, 3094, 3083, 3065, 3064, 3039, 2997, 2994, 2984, 2979, 2823, 1505, 1496, 1489, 1483, 1474, 1469, 1459, 1451, 1450, 1424, 1266, 1253, 1248, 1179, 1118, 1113, 1110, 1039, 918, 858, 842, 819, 789, 747, 696, 675, 641, 578, 522, 502, 491, 472, 445, 421, 380, 350, 335, 299, 294, 278, 264, 259, 244, 236, 226, 204, 197, 156, 148, 110, 95, 86, -37]}, "positions_Å": {"the saddle": "O77 7.29 1.99 12.08; O82 11.67 2.61 13.23; O86 8.92 3.59 13.49; O89 8.15 0.05 13.64; Zr92 7.08 -1.90 14.14; O95 6.61 3.85 14.58; Zr97 7.67 2.01 14.23; Zr103 10.68 3.58 14.78; Zr105 4.43 -0.17 14.82; O107 9.69 1.60 15.08; O110 5.70 1.49 14.44; O111 12.01 5.13 14.49; O114 9.61 5.45 15.13; O115 6.15 -0.90 15.66; O117 12.47 2.73 15.74; O119 7.63 1.24 16.31; H121 7.06 0.40 16.30; Si142 9.11 1.46 17.14; C143 8.35 1.28 18.88; H144 7.45 1.88 19.03; H145 8.05 0.23 18.99; H146 9.04 1.49 19.69; C147 10.48 0.19 17.29; H148 10.13 -0.80 16.95; H149 10.75 0.03 18.34; H150 11.38 0.45 16.74; C151 8.59 4.12 17.49; N152 9.69 3.20 17.12; C153 10.78 3.41 18.10; H154 8.92 5.15 17.39; H155 7.73 3.98 16.83; H156 8.26 3.94 18.52; H157 11.21 4.41 17.96; H158 11.57 2.68 17.96; H159 10.40 3.35 19.13", "the surface after the step": "O77 7.29 1.99 12.10; O82 11.68 2.60 13.19; O86 8.93 3.63 13.42; O89 8.14 0.06 13.66; Zr92 7.07 -1.89 14.15; O95 6.63 3.88 14.53; Zr97 7.69 2.04 14.19; Zr103 10.70 3.56 14.66; Zr105 4.46 -0.19 14.84; O107 9.56 1.71 15.11; O110 5.81 1.52 14.76; O111 12.01 5.12 14.44; O114 9.61 5.39 15.16; O115 6.05 -1.08 15.64; O117 12.40 2.75 15.74"}, "notes_on_the_results": {"doubts": ["At the saddle none of the step's own bonds is clearly forming or breaking: each is either well beyond a bond's length or little changed by the unstable mode, in which O107 moves most. So it's either a very loose saddle or that of another motion on the way, such as a group's turning. Values that rest on it are this path's, and a better path may lie lower."]}}], "rates": {"about": "Rates are by transition-state theory, from each named method's energies on r²SCAN+rVV10's structures, with a value for each temperature. The spread is the range of the methods' logarithms. rev-vdW-DF2 and optB88-vdW are close kin, so their agreement shows little. Gases are ideal, with their translation, rigid rotation, symmetry number and spin. Calculated vibrations are r²SCAN+rVV10's harmonic ones, of the whole molecule and of the surface's light atoms that it engages. A small imaginary one counts as real, and any under 50 cm⁻¹ is raised to that. Every site is taken to cover 0.2 nm², to match the calculated one, to ignore its neighbours and to trap each molecule that strikes it while it's empty. Desorption follows from that by detailed balance. “At once” marks a constant over kT/h, about 10¹³ s⁻¹, where this theory fails and no spread is given. A reaction's rate is how fast an unreacted site is converted for good, if that were its only reaction. A layer's group that leaves as a molecule counts as lost only once it's in the gas. Tunnelling, other conformers and a weakly bound molecule's free gliding are left out, so the spread isn't the whole error. These are single steps on an ideal face, and not rates of growth.", "celsius": [150, 250, 350, 450], "reactions": [{"equation": "C₄H₁₂NOSi* + H* → C₄H₁₃NOSi", "vibrations": "calculated", "over_its_transition_state": {"log10_prefactor_per_second_at_250_C": 12.3, "arrhenius_activation_energy_eV_at_250_C": {"r²SCAN+rVV10": 0.79, "rev-vdW-DF2": 0.71, "optB88-vdW": 0.75, "HSE06-D3(BJ)": 0.78, "ωB97M-V": 0.85}, "log10_rate_constant_per_second": {"r²SCAN+rVV10": [2.9, 4.7, 5.9, 6.8], "rev-vdW-DF2": [3.8, 5.5, 6.6, 7.3], "optB88-vdW": [3.4, 5.1, 6.2, 7.1], "HSE06-D3(BJ)": [3.1, 4.8, 6.0, 6.9], "ωB97M-V": [2.2, 4.2, 5.5, 6.4], "spread": [1.6, 1.3, 1.1, 0.9]}}, "log10_reverse_rate_constant_per_second": {"r²SCAN+rVV10": [12.6, 12.6, 12.6, 12.6], "rev-vdW-DF2": [12.9, 12.9, 12.8, 12.8], "optB88-vdW": ["at once", 12.9, 12.9, 12.8], "HSE06-D3(BJ)": [12.3, 12.4, 12.4, 12.4], "ωB97M-V": [12.6, 12.6, 12.6, 12.6], "spread": [null, 0.5, 0.5, 0.4]}, "desorption_of_its_by_product": {"log10_prefactor_per_second_at_250_C": 20.9, "arrhenius_activation_energy_eV_at_250_C": {"r²SCAN+rVV10": 1.9, "rev-vdW-DF2": 1.6, "optB88-vdW": 1.9, "HSE06-D3(BJ)": 2.1, "ωB97M-V": 2.11}, "log10_rate_constant_per_second": {"r²SCAN+rVV10": [-1.8, 2.5, 5.5, 7.5], "rev-vdW-DF2": [1.8, 5.5, 7.9, 9.7], "optB88-vdW": [-1.8, 2.6, 5.5, 7.6], "HSE06-D3(BJ)": [-4.2, 0.6, 3.9, 6.2], "ωB97M-V": [-4.2, 0.6, 3.8, 6.1], "spread": [6.0, 4.9, 4.1, 3.6]}}, "log10_rate_per_site_per_second": {"r²SCAN+rVV10": [-11.5, -5.4, -1.2, 1.8], "rev-vdW-DF2": [-7.3, -2.0, 1.6, 4.2], "optB88-vdW": [-11.4, -5.3, -1.2, 1.8], "HSE06-D3(BJ)": [-13.4, -6.9, -2.5, 0.6], "ωB97M-V": [-14.6, -7.9, -3.3, -0.1], "spread": [7.3, 5.9, 4.9, 4.3]}}]}, "notes_on_the_results": {"doubts": ["Every OH bridges two Zr, whereas half of those on the like face of HfO₂ are terminal, so the two differ in their sites as well as their cation."]}, "run_times": ["r²SCAN+rVV10 relaxation, with the learned potential PET-MAD choosing the steps, 2 runs (157 to 177 atoms): 55 to 67 s each on 16 vCPUs (AMD EPYC).", "r²SCAN+rVV10 single point, with a search for lower electronic states, 6 runs (157 to 177 atoms): 89 to 279 s each on 16 vCPUs (AMD EPYC, Intel Xeon).", "search for the step's paths with the learned potential PET-MAD and D3(BJ) (177 atoms): 5,006 s on 32 vCPUs (Intel Xeon).", "r²SCAN+rVV10 search for saddles and their ends in the DFT code, with the learned potential PET-MAD choosing the steps, 2 runs (177 atoms): 363 to 1,127 s each on 16 vCPUs (AMD EPYC, Intel Xeon).", "r²SCAN+rVV10 relaxation of a molecule in the DFT code, with the learned potential PET-MAD choosing the steps (20 atoms): 83 s on 8 vCPUs (AMD EPYC).", "r²SCAN+rVV10 single point of a molecule in the DFT code, with a search for lower electronic states (20 atoms): 29 s on 8 vCPUs (AMD EPYC).", "rev-vdW-DF2 single point of a molecule in the DFT code, with a search for lower electronic states (20 atoms): 52 s on 8 vCPUs (AMD EPYC).", "optB88-vdW single point of a molecule in the DFT code, with a search for lower electronic states (20 atoms): 52 s on 8 vCPUs (AMD EPYC).", "HSE06-D3(BJ) single point of a molecule in the DFT code, with a search for lower electronic states (20 atoms): 27 s on 16 vCPUs (AMD EPYC).", "ωB97M-V single point of a molecule in the DFT code, with a search for lower electronic states (20 atoms): 98 s on 16 vCPUs (Intel Xeon).", "rev-vdW-DF2 single point, with a search for lower electronic states (177 atoms): 59 s on 16 vCPUs (AMD EPYC).", "optB88-vdW single point, with a search for lower electronic states (177 atoms): 53 s on 16 vCPUs (AMD EPYC).", "HSE06-D3(BJ) single point, with a search for lower electronic states (177 atoms): 444 s on 16 vCPUs (AMD EPYC).", "ωB97M-V single point, with a search for lower electronic states (177 atoms): 1,834 s on 16 vCPUs (AMD EPYC).", "rev-vdW-DF2 single points on 3 structures in the DFT code, with a search for lower electronic states (177 atoms): 157 s on 16 vCPUs (AMD EPYC).", "optB88-vdW single points on 3 structures in the DFT code, with a search for lower electronic states (177 atoms): 386 s on 16 vCPUs (Intel Xeon).", "HSE06-D3(BJ) single points on 3 structures in the DFT code, with a search for lower electronic states (177 atoms): 1,421 s on 16 vCPUs (AMD EPYC).", "ωB97M-V single points on 3 structures in the DFT code, with a search for lower electronic states (177 atoms): 12,827 s on 16 vCPUs (Intel Xeon).", "r²SCAN+rVV10 force constants by finite differences in the DFT code, 9 runs (157 to 177 atoms): 159 to 2,964 s each on 16 vCPUs (AMD EPYC, Intel Xeon).", "r²SCAN+rVV10 force constants by finite differences in the DFT code (20 atoms): 750 s on 8 vCPUs (AMD EPYC)."]}